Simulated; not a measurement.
{"material": "amorphous SiO₂/largely crystalline HfO₂ with an oxide layer of 50% Gd and 50% Ge", "family": "dipole layers between amorphous silica and largely crystalline hafnia", "design": {"dopant": "Ge", "codopant": "Gd", "share": 50}, "added_cations_1e14_per_cm2": {"Gd": 3.63, "Ge": 3.63}, "method": "Learned potentials made this structure. NEP89 quenched the two films, and PET-MAD relaxed them, and then, with every mass set to 25 u, melted the middle of the stack at 5000 K, held it at 3200 K for 4.5 ps, cooled it to 1400 K in 9 ps and then to 100 K, and relaxed it. r²SCAN in VASP at 420 eV (PAW, Γ point, dipole correction) then relaxed it for up to 12 steps, towards 0.12 eV/Å. Atoms tagged 0 stayed where the potentials put them, and those tagged 2 moved as one body. A threshold shift is the vacuum step of a blank, which is the same stack with a layer of HfO₂, less this stack's. The learned potential is poor for open 4f shells, so it melted Y in place of Gd, and only the DFT relaxation tells the two apart. There Gd is trivalent, with its 4f electrons held in the core, so their levels are left out of the gap. Our DFT code has no PAW file of Eu, Gd or Yb with 4f in the core, so VASP calculated these cells. The undoped ones are our DFT code's.", "check_against_measurements": "This method missed its check: for six elements, differences between mean shifts were 0.32 V off, where 0.25 was allowed and predicting no change gives 0.44. That supports a large change's direction, and not its size. The other quantities are unchecked. Measured with Gd alone, in other stacks: about −0.35 V from a cap of unknown dose, though +0.11 V without the gate's silicon overlayer (Caraveo-Frescas et al., Applied Physics Letters, 2012). No measured shift was compared for Ge.", "limits": "There is no silicon channel, gate metal or fixed charge, and the layer was put at the interface by hand. The potentials have no explicit long-range electrostatics. PET-MAD's energies favour large dipoles more than r²SCAN's do, so it probably exaggerates differences between layers. The slab's free faces can set its gap. The melt's height is fixed by an assumed volume for each oxide, which the added thickness mostly repeats.", "note": "This is one small glass. Its step scatters from glass to glass by 0.6 to 1.2 V, depending on the layer, so only the mean of many is a prediction. A state's shares are of its weight inside VASP's PAW spheres, and another division would give other shares.", "zero_of_the_shifts": "The blank only adds HfO₂ to HfO₂, which should shift nothing, yet its vacuum step lies 0.26 ± 0.05 V from that of the stack with no layer, for an unknown cause. So the zero of these shifts is unsure by about that much, and those from the blank were mostly more negative than the measured ones.", "threshold_shift_of_all_cells_V": {"mean": -0.28, "standard_error": 0.069, "cells": 125, "mean_from_the_stack_with_no_layer": -0.024}, "r2SCAN": {"vacuum_step_hafnia_less_silica_eV": -0.428, "slab_gap_eV": 3.787, "highest_filled_state_shares": {"O": 0.94, "Si": 0.0, "Hf": 0.06, "Ge": 0.0, "Gd": 0.0}, "lowest_empty_state_shares": {"O": 0.41, "Si": 0.01, "Hf": 0.26, "Ge": 0.24, "Gd": 0.08}, "threshold_shift_V": -0.571, "largest_force_left_eV_per_angstrom": 0.254, "dopants": {"Gd": {"effective_coordination_number": 5.78, "oxygen_bond_angstrom": 2.319, "share_of_its_oxygens_on_Si": 0.43, "share_of_its_oxygens_on_Hf": 0.52}, "Ge": {"effective_coordination_number": 3.91, "oxygen_bond_angstrom": 1.749, "share_of_its_oxygens_on_Si": 0.07, "share_of_its_oxygens_on_Hf": 0.71}}, "Si_O_Si_bridges": 43, "oxygens_on_one_Si": 10, "O_O_bonds": 0}, "structure_from_the_learned_potentials": {"cell_angstrom": [10.5, 10.5, 29.0], "elements": "O O Si Si Si Si O Si O O O Si O O O O O O O O Si Si Si Si O O O O O O O Si O O O O O O Si O Si O O O Si Si Si Si O O Si Si Si O O O Si O O O O O O Si Si Si O O O O O O Hf O O O Hf O Hf O O Hf Hf O Hf O O O O Hf O Hf Hf O O O O O O O O O O O O O O O O Hf O O Hf Hf O Hf O O O O Hf Hf Hf O Hf Hf Hf Hf O O O O O O Hf O O O O Hf Hf O O Hf O O O O O O Ge Ge Gd O O O O O Gd Ge O Ge O Gd Gd O", "tags": "0100001111100111010100100100001000100110110110111110111110110001001100001121112222212221222111221122212121111112122221121212122112112221121121211111111111111111111111", "positions_angstrom": [[1.488, 1.186, 6.866], [3.959, 1.216, 10.258], [5.208, 3.607, 6.21], [2.001, 6.512, 8.43], [0.108, 1.765, 7.56], [2.524, 10.424, 6.64], [0.481, 3.886, 10.941], [8.214, 1.179, 11.804], [4.204, 2.699, 12.64], [7.458, 10.398, 17.894], [7.129, 2.431, 11.986], [10.142, 4.735, 7.86], [2.964, 9.984, 8.158], [10.022, 9.102, 10.047], [3.016, 8.659, 14.339], [7.414, 4.94, 15.153], [0.076, 7.246, 5.066], [10.121, 8.563, 12.734], [6.92, 10.474, 6.078], [9.65, 6.568, 15.512], [5.449, 0.636, 6.412], [6.545, 5.991, 6.351], [4.635, 5.523, 11.453], [3.738, 6.014, 6.074], [5.057, 3.62, 7.826], [6.751, 3.885, 9.788], [7.717, 6.801, 5.595], [5.443, 2.107, 5.733], [2.614, 6.814, 5.242], [1.752, 9.341, 5.708], [2.524, 7.264, 9.763], [5.653, 4.68, 8.889], [9.348, 0.839, 7.051], [1.266, 7.563, 7.434], [8.026, 8.332, 10.994], [9.539, 5.99, 7.039], [3.376, 6.123, 7.659], [4.585, 9.234, 9.781], [9.775, 4.939, 10.684], [9.103, 8.836, 6.181], [3.898, 9.23, 13.095], [0.31, 1.802, 9.208], [10.342, 3.314, 7.08], [9.74, 1.682, 11.679], [7.08, 3.949, 11.353], [9.23, 7.217, 5.995], [3.409, 1.559, 11.791], [4.097, 10.407, 16.543], [4.449, 4.943, 9.937], [9.232, 4.618, 9.181], [0.473, 2.267, 10.788], [4.172, 0.146, 9.037], [3.74, 8.066, 10.52], [8.53, 4.559, 11.628], [10.16, 6.5, 10.931], [3.02, 8.706, 11.819], [9.679, 8.018, 11.282], [7.96, 9.428, 8.275], [10.406, 9.821, 17.629], [7.904, 0.411, 10.407], [6.523, 4.466, 5.784], [3.907, 4.44, 5.646], [3.986, 0.092, 5.892], [8.414, 9.483, 9.83], [1.427, 7.761, 5.818], [8.323, 10.082, 6.849], [5.971, 4.832, 12.119], [4.881, 7.081, 11.11], [5.176, 6.732, 5.884], [1.083, 5.178, 8.47], [6.45, 5.825, 8.002], [5.37, 0.556, 8.031], [7.279, 6.61, 19.782], [3.467, 5.28, 12.501], [7.457, 4.246, 22.112], [9.061, 9.231, 15.516], [0.357, 9.936, 19.554], [9.937, 4.405, 13.997], [7.458, 8.026, 23.491], [0.462, 6.78, 21.909], [3.957, 4.251, 22.121], [5.708, 5.362, 22.395], [3.955, 8.029, 23.496], [9.107, 10.454, 20.318], [5.708, 0.118, 22.403], [0.457, 4.25, 22.121], [9.207, 1.481, 23.883], [5.773, 5.383, 20.214], [2.206, 1.485, 23.891], [3.957, 2.781, 23.515], [5.707, 1.483, 23.881], [0.466, 5.93, 19.706], [7.517, 1.122, 19.605], [9.041, 5.712, 20.253], [2.207, 9.178, 23.928], [2.207, 3.93, 23.934], [4.331, 8.803, 16.898], [7.685, 1.76, 15.681], [9.204, 3.926, 23.933], [0.46, 9.504, 22.111], [3.95, 1.532, 21.928], [5.705, 0.541, 20.233], [2.206, 6.735, 23.874], [5.463, 9.031, 13.213], [7.456, 1.528, 21.926], [8.002, 6.722, 13.177], [3.792, 3.209, 19.168], [4.207, 0.652, 17.953], [5.334, 3.3, 15.242], [3.153, 7.205, 15.983], [5.292, 0.255, 15.557], [3.945, 6.78, 21.91], [9.03, 0.467, 16.478], [0.459, 8.028, 23.496], [5.709, 9.174, 23.923], [2.207, 0.124, 22.409], [7.457, 9.5, 22.105], [0.322, 3.865, 19.489], [6.936, 2.661, 18.543], [3.955, 9.505, 22.111], [3.766, 4.273, 14.198], [0.457, 2.781, 23.515], [3.883, 1.352, 19.743], [9.208, 6.731, 23.863], [10.027, 7.75, 17.166], [9.207, 5.361, 22.395], [2.207, 5.368, 22.4], [6.429, 8.731, 17.619], [5.974, 8.063, 19.358], [5.71, 3.927, 23.934], [9.451, 1.515, 18.383], [0.329, 7.99, 19.312], [5.705, 6.734, 23.861], [0.459, 1.533, 21.928], [7.457, 2.779, 23.511], [2.35, 5.524, 20.261], [2.381, 5.579, 15.059], [9.206, 9.171, 23.921], [6.25, 5.287, 17.459], [7.062, 3.39, 16.698], [9.209, 0.118, 22.404], [3.524, 6.184, 17.663], [7.455, 6.774, 21.907], [4.011, 5.143, 19.243], [4.751, 6.06, 14.999], [1.092, 2.79, 17.087], [8.148, 7.557, 18.103], [2.6, 0.312, 15.955], [1.82, 1.748, 11.529], [6.708, 7.75, 15.818], [6.245, 6.067, 15.87], [1.612, 1.742, 15.753], [7.519, 8.69, 13.708], [2.158, 0.265, 20.111], [7.808, 0.345, 13.114], [9.079, 3.868, 17.013], [0.385, 5.975, 17.722], [3.68, 0.371, 12.917], [5.888, 1.54, 13.99], [8.802, 5.658, 14.22], [0.171, 0.897, 15.201], [10.144, 3.089, 18.175], [2.231, 2.984, 14.738], [0.563, 4.749, 15.781], [0.786, 9.271, 14.439], [1.32, 8.041, 16.155]]}, "structure_after_r2SCAN": {"cell_angstrom": [10.5, 10.5, 29.0], "elements": "O O Si Si Si Si O Si O O O Si O O O O O O O O Si Si Si Si O O O O O O O Si O O O O O O Si O Si O O O Si Si Si Si O O Si Si Si O O O Si O O O O O O Si Si Si O O O O O O Hf O O O Hf O Hf O O Hf Hf O Hf O O O O Hf O Hf Hf O O O O O O O O O O O O O O O O Hf O O Hf Hf O Hf O O O O Hf Hf Hf O Hf Hf Hf Hf O O O O O O Hf O O O O Hf Hf O O Hf O O O O O O Ge Ge Gd O O O O O Gd Ge O Ge O Gd Gd O", "tags": "0100001111100111010100100100001000100110110110111110111110110001001100001121112222212221222111221122212121111112122221121212122112112221121121211111111111111111111111", "positions_angstrom": [[1.488, 1.186, 6.866], [3.898, 1.151, 10.29], [5.208, 3.607, 6.21], [2.001, 6.512, 8.43], [0.108, 1.765, 7.56], [2.524, 10.424, 6.64], [0.394, 3.898, 10.915], [8.114, 1.182, 11.793], [4.102, 2.64, 12.597], [7.092, 10.375, 17.733], [7.007, 2.399, 11.993], [10.142, 4.735, 7.86], [2.964, 9.984, 8.158], [9.95, 9.113, 10.076], [2.866, 8.537, 14.238], [7.111, 4.858, 14.983], [0.076, 7.246, 5.066], [9.915, 8.494, 12.721], [6.92, 10.474, 6.078], [9.269, 6.508, 15.35], [5.449, 0.636, 6.412], [6.545, 5.991, 6.351], [4.546, 5.512, 11.453], [3.738, 6.014, 6.074], [5.057, 3.62, 7.826], [6.698, 3.834, 9.784], [7.717, 6.801, 5.595], [5.443, 2.107, 5.733], [2.614, 6.814, 5.242], [1.752, 9.341, 5.708], [2.522, 7.25, 9.76], [5.653, 4.68, 8.889], [9.348, 0.839, 7.051], [1.266, 7.563, 7.434], [7.907, 8.325, 10.92], [9.539, 5.99, 7.039], [3.376, 6.123, 7.659], [4.607, 9.204, 9.737], [9.674, 4.925, 10.655], [9.103, 8.836, 6.181], [3.69, 9.288, 13.061], [0.232, 1.795, 9.195], [10.342, 3.314, 7.08], [9.629, 1.709, 11.649], [6.974, 3.901, 11.36], [9.23, 7.217, 5.995], [3.254, 1.534, 11.775], [3.66, 10.255, 16.445], [4.444, 5.015, 9.902], [9.179, 4.609, 9.14], [0.359, 2.283, 10.761], [4.172, 0.146, 9.037], [3.724, 8.081, 10.503], [8.432, 4.508, 11.577], [10.048, 6.486, 10.877], [2.933, 8.792, 11.71], [9.548, 7.984, 11.249], [7.96, 9.428, 8.275], [10.11, 9.726, 17.401], [7.822, 0.433, 10.374], [6.523, 4.466, 5.784], [3.907, 4.44, 5.646], [3.986, 0.092, 5.892], [8.353, 9.509, 9.826], [1.427, 7.761, 5.818], [8.323, 10.082, 6.849], [5.866, 4.794, 12.107], [4.796, 7.099, 11.231], [5.176, 6.732, 5.884], [1.083, 5.178, 8.47], [6.45, 5.825, 8.002], [5.37, 0.556, 8.031], [6.69, 6.414, 19.37], [3.335, 5.191, 12.423], [6.829, 4.155, 21.887], [8.739, 9.192, 15.397], [-0.237, 9.93, 19.374], [9.674, 4.298, 13.896], [6.83, 7.936, 23.266], [-0.166, 6.689, 21.684], [3.329, 4.161, 21.896], [5.08, 5.272, 22.17], [3.327, 7.939, 23.272], [8.484, 10.369, 20.121], [5.08, 0.028, 22.178], [-0.171, 4.16, 21.896], [8.579, 1.39, 23.659], [5.164, 5.291, 20.008], [1.578, 1.395, 23.666], [3.329, 2.691, 23.29], [5.079, 1.392, 23.656], [-0.17, 5.922, 19.556], [6.934, 1.036, 19.455], [8.412, 5.608, 20.022], [1.579, 9.087, 23.703], [1.579, 3.84, 23.709], [3.892, 8.668, 16.822], [7.329, 1.657, 15.538], [8.576, 3.835, 23.708], [-0.168, 9.414, 21.886], [3.322, 1.442, 21.703], [5.106, 0.482, 19.988], [1.578, 6.645, 23.65], [5.287, 9.371, 13.155], [6.828, 1.437, 21.701], [7.787, 6.624, 12.952], [3.253, 3.126, 19.045], [3.476, 0.592, 17.788], [5.063, 3.189, 15.203], [2.848, 7.064, 15.853], [5.018, 0.096, 15.677], [3.317, 6.69, 21.686], [8.711, 0.42, 16.365], [-0.169, 7.937, 23.271], [5.081, 9.083, 23.698], [1.579, 0.033, 22.184], [6.829, 9.41, 21.88], [-0.192, 3.842, 19.351], [6.6, 2.604, 18.354], [3.328, 9.414, 21.886], [3.539, 4.168, 14.13], [-0.171, 2.69, 23.291], [3.261, 1.274, 19.583], [8.58, 6.64, 23.638], [9.617, 7.71, 16.999], [8.579, 5.271, 22.17], [1.579, 5.277, 22.175], [6.06, 8.743, 17.356], [5.538, 7.984, 19.041], [5.082, 3.837, 23.709], [9.222, 1.334, 18.275], [-0.298, 7.963, 19.149], [5.077, 6.643, 23.637], [-0.169, 1.442, 21.704], [6.829, 2.688, 23.287], [1.69, 5.486, 20.094], [2.114, 5.475, 14.871], [8.578, 9.08, 23.696], [6.141, 5.319, 17.374], [6.752, 3.299, 16.518], [8.581, 0.027, 22.179], [3.094, 5.987, 17.513], [6.828, 6.684, 21.682], [3.362, 5.052, 19.194], [4.484, 5.922, 14.971], [0.872, 2.716, 17.026], [7.718, 7.541, 17.824], [2.245, 0.163, 15.656], [1.704, 1.762, 11.451], [6.343, 7.744, 15.566], [6.03, 6.038, 15.748], [1.327, 1.688, 15.657], [7.358, 8.605, 13.564], [1.552, 0.192, 19.951], [7.728, 0.28, 13.05], [8.79, 3.626, 16.79], [-0.104, 5.939, 17.587], [3.286, 0.389, 12.971], [5.658, 1.295, 13.954], [8.524, 5.553, 14.044], [-0.167, 0.915, 15.131], [9.838, 2.943, 18.029], [2.026, 2.879, 14.638], [0.273, 4.708, 15.708], [0.586, 9.275, 14.408], [1.0, 7.852, 15.992]]}, "run_times": ["melt and quench of 2 cells with the learned potential PET-MAD, 64 runs (166 atoms): 2,104 to 4,694 s each on 4 vCPUs (AMD EPYC, Intel Xeon).", "r²SCAN relaxation in VASP, 128 runs (166 atoms): 551 to 18,823 s each on 16 vCPUs (AMD EPYC, Intel Xeon).", "HSE06 single point in VASP, 4 runs (166 atoms): 1,430 to 2,333 s each on 16 vCPUs (AMD EPYC, Intel Xeon)."]}